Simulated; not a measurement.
{"formula": "AuNb2Te4", "space_group": "P3m1", "property": "Mössbauer parameters", "of": {"nucleus": "197Au"}, "method": {"name": "r²SCAN+rVV10", "program": "dft", "known_error": "Those of linear gold(I) were 11 to 38% too small, and those of square-planar gold(III) up to 1.9 mm/s off, most of all where the measured one is near zero."}, "notes": ["Spin–orbit coupling is left out, which can move the gradients at and beside Au and Te. In our tests it moved some heavy elements' by next to nothing, and Bi's in Bi₂Se₃ by over half."], "caution": "The crystal's structure or ground state is in some doubt; see the notes after the results.", "values": {"sites": {"Au": {"isomer_shift_mm_per_s": null, "quadrupole_splitting_mm_per_s": -1.84, "Vzz_1e21_V_per_m2": -17.4, "asymmetry": 0, "Vzz_axis": "along c (towards a neighbouring Te)"}}}, "structure": {"cell": {"a": 3.766, "c": 14.771}, "sites": [["Au", "1a", 0, 0, 0], ["Nb", "1a", 0, 0, 0.24], ["Nb", "1b", "1/3", "2/3", 0.7072], ["Te", "1a", 0, 0, 0.5868], ["Te", "1a", 0, 0, 0.8248], ["Te", "1b", "1/3", "2/3", 0.1214], ["Te", "1b", "1/3", "2/3", 0.3608]], "relaxed_in": "r²SCAN+rVV10", "starting_structure": "a guess, made by putting other elements into a structure that a learned potential had relaxed, and scaling its cell"}, "ground_state": {"method": "r²SCAN+rVV10", "program": "dft", "energy_above_hull_meV_per_atom": 105, "magnetic_order": "none", "kind_of_order_is_decided_in_this_method": false}, "notes_on_the_results": {"notes": ["The parameters are for atoms at rest. Velocities are for the γ ray of 77.3 keV. The splitting has the sign of eQVzz, for the ground level's tabulated quadrupole moment Q of +547 mb (Stone, IAEA, INDC(NDS)-0833, 2021).", "At Au the isomer shift comes out as +0.19 mm/s.", "By Löwdin's projections in the DFT code, Au's d orbitals hold 9.77 electrons, and dxy + dx²−y² − (dxz + dyz)/2 − dz² is +0.08, with z along the axis of Vzz. These counts move charge from anions to cations, so they compare only between sites with like neighbours, and to about 0.03 electron. A positive imbalance makes Vzz more positive, but uneven p orbitals, which aren't counted, often outweigh it.", "The isomer shift is against a source in Pt, from the density at the nucleus by a straight line that is fitted to the measured shifts of 12 sites. It misses those by nearly a fifth of their range, so the shift isn't given as a value.", "The remaining notes are on the crystal's structure and ground state.", "The magnetic order is undecided, since the lowest states are too close to rank with confidence."]}, "run_times": {"this_property": ["r²SCAN+rVV10 single point with electric field gradients (7 atoms, 2,904 k-points): 3.6 min on 4 vCPUs (Intel Xeon).", "r²SCAN+rVV10 single point with electric field gradients on a coarser k-mesh as a check (7 atoms, 1,445 k-points): 89 s on 4 vCPUs (Intel Xeon).", "r²SCAN+rVV10 single point (7 atoms, 676 k-points): 40 s on 4 vCPUs (AMD EPYC).", "Together these used 23 vCPU-minutes."]}}